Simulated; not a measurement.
{"formula": "PtTe", "space_group": "Cmcm", "property": "relaxed structure and formation energy", "method": {"name": "r²SCAN", "program": "our DFT code", "known_error": "On compounds other than oxides and halides in our tests, it missed measured formation enthalpies by 0.06 eV per atom and volumes by 1.6% on average. Its competing phases and elements may have used any of our builds. Put on one zero, their energies agreed within 0.13 meV per atom in nine of ten, but about one magnetic run in fifty ended in another state."}, "notes": ["A learned potential took the relaxation's first steps, and DFT finished it. No distortion of lower symmetry was looked for, except any that an order of spins or orbitals brings, so the crystal may be unstable against one.", "The values with spin–orbit coupling rest on a further run, with no atom moved. All the others leave it out. In our tests on six compounds, our DFT code and VASP differed by 0.01 eV per atom on average in the coupling's effect on the formation energy.", "The hull is built from a list of measured and predicted phases of these elements, in the same method. Most of those were relaxed by a learned potential and then loosely by DFT, which in a few left the potential's cell as it was.", "In our tests the cohesive energies of 22 transition metals missed by 0.4 eV per atom on average, and a compound carries its elements' errors in proportion.", "The states at the Fermi level are averaged over about 0.1 eV.", "The formation energy is relative to fcc Pt and trigonal Te."], "structure": {"cell": {"a": 5.385, "b": 7.609, "c": 4.362}, "sites": [["Pt", "4c", 0, 0.1113, 0.25], ["Te", "4c", 0, 0.6932, 0.25]], "relaxed_in": "r²SCAN", "before_relaxation": {"source": "a calculated one from the Alexandria database", "space_group": "Cmcm", "cell": {"a": 5.404, "b": 7.599, "c": 4.442}, "sites": [["Pt", "4c", 0, 0.111, 0.25], ["Te", "4c", 0, 0.697, 0.25]]}}, "values": {"formation_energy_eV_per_atom": -0.273, "energy_above_hull_meV_per_atom": 109, "cohesive_energy_eV_per_atom": 4.25, "band_gap_eV": 0.0, "states_at_fermi_level_per_eV_per_atom": 0.38, "unenhanced_sommerfeld_coefficient_mJ_per_K2_per_mol_of_atoms": 0.89, "density_g_per_cm3": 11.99, "volume_Å3_per_atom": 22.34, "magnetic_order": "none", "formation_energy_with_spin_orbit_eV_per_atom": -0.236, "band_gap_with_spin_orbit_eV": 0.0, "states_at_fermi_level_with_spin_orbit_per_eV_per_atom": 0.4, "dimensions_of_bonding": 3, "is_polar": false, "nearest_neighbours_Å": {"Pt–Te": 2.64}, "neighbours": {"Pt": "5 Te (2 at 2.64, 2 at 2.76 and 1 at 3.18 Å) and 2 Pt at 2.76 Å", "Te": "5 Pt (2 at 2.64, 2 at 2.76 and 1 at 3.18 Å)"}, "lowest_mixture_of_other_formulas": [{"formula": "Pt5Te4", "space_group": "P2_1/c", "share_of_atoms": 0.562, "formation_energy_eV_per_atom": -0.335, "structure_is_by_analogy": true}, {"formula": "Pt3Te4", "space_group": "R-3m", "share_of_atoms": 0.438, "formation_energy_eV_per_atom": -0.413, "structure_is_from": "the Materials Project"}], "energy_above_that_mixture_meV_per_atom": 97}, "measured": ["Measured on PtTe (R-3m): Sommerfeld coefficient 1.5 mJ/(K² mol of atoms) (from 0.63 to 2.3 K, from the heat capacity, on a single crystal).", "Measured on PtTe (R-3m): band gap 0 eV (a metal, no gap).", "Measured on TePt (P63/mmc): volume 19.93 Å³/atom (diffraction)."], "notes_on_the_results": {"notes": ["Through its 5 Te, Pt shares edges with 6 Pt, and corners with 8 Pt (Pt–Te–Pt 103 to 154°).", "The crystal lies 109 meV per atom above another structure of this formula, a measured one (COD 8104022) in space group R-3m. That structure has a formation energy of −0.381 eV per atom and 23.6 Å³ per atom, and is listed with 4 atoms in its primitive cell. On its own mesh of k-points, that structure's gap is zero in r²SCAN.", "No lower state came from starting with parallel spins."]}, "run_times": {"relaxation_and_ground_state": ["The learned potential PET-MAD, first guess at the structure, which DFT may not use (4 atoms): 10 s on 4 vCPUs (AMD EPYC).", "Our DFT code, r²SCAN single point, 4 runs (4 atoms): from 6 s (360 k-points, light settings) to 10 s (360 k-points, spin-polarised, light settings) on 4 vCPUs (AMD EPYC), summing to 34 s.", "Our DFT code, r²SCAN relaxation (4 atoms, 448 k-points, 7 steps): 14 s on 4 vCPUs (AMD EPYC).", "Our DFT code, r²SCAN relaxation (4 atoms, 2,376 k-points, 7 steps): 20 s on 16 vCPUs (AMD EPYC).", "Our DFT code, r²SCAN single point with band energies (4 atoms, 504 k-points, bands at 386 k-points): 12 s on 4 vCPUs (AMD EPYC).", "Our DFT code, r²SCAN single point with density of states (4 atoms, 13×13×13 k-mesh): 12 s on 16 vCPUs (AMD EPYC).", "Our DFT code, r²SCAN+SOC single point with density of states (4 atoms, 13×13×13 k-mesh): 44 s on 16 vCPUs (Intel Xeon).", "Together these used 25 vCPU-minutes."]}}